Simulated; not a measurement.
{"formula": "PdSnSe3", "space_group": "C2/m", "property": "dielectric response", "method": {"name": "r²SCAN perturbation theory for the field, and r²SCAN+rVV10 finite displacements for the vibrations, at 0 K", "program": "dft", "known_error": "In our tests against measurements, in r²SCAN, electronic permittivities over 5, in transition metals' compounds, were typically 16% too high (12 crystals), and static ones under 20 in those compounds were 13% off (10, mostly measured at room temperature)."}, "notes": ["In our tests on crystals that have gaps under 1.5 eV and no Pb or Bi, the electronic permittivity was up to 40% off.", "The indices and the reflectance, at normal incidence, hold well below the gap and above the vibrations, and the polarisability is by Clausius and Mossotti's relation. A single permittivity is a mean over directions, and the single index and the reflectance follow from the mean electronic permittivity. The principal indices are listed lowest first, and the birefringence is their spread.", "Tensors have x along a and y in the plane of a and b, and a Born tensor is that of the atom at its site's listed position, with a row for each direction of the field. An element's sites are numbered in the structure's order.", "The listed frequencies are harmonic, at Γ and transverse, with each degenerate set given once. Stability away from Γ wasn't calculated.", "The values leave out spin–orbit coupling."], "caution": "Some of these results are doubtful; see the notes after them.", "values": {"static_permittivity": 10.9, "electronic_permittivity": 9.45, "ionic_permittivity": 1.43, "refractive_index": 3.07, "principal_refractive_indices": [2.749, 3.016, 3.422], "birefringence": 0.673, "reflectance_below_the_gap": 0.259, "electronic_polarisability_Å3_per_formula_unit": 23.3, "static_permittivity_tensor": [[8.72, 0, -0.15], [0, 13.9, 0], [-0.15, 0, 10.0]], "electronic_permittivity_tensor": [[7.56, 0, -0.06], [0, 11.7, 0], [-0.06, 0, 9.09]], "born_charges_e": [{"site": "Pd", "mean": 0.6, "tensor": [[-0.4, 0, 0], [0, 2.36, 0], [0.15, 0, -0.17]]}, {"site": "Sn", "mean": 2.79, "tensor": [[2.37, 0, -0.02], [0, 3.08, 0], [0.04, 0, 2.9]]}, {"site": "Se1", "mean": -1.66, "tensor": [[-0.7, 0, -0.07], [0, -2.71, 0], [-0.17, 0, -1.57]]}, {"site": "Se2", "mean": -0.85, "tensor": [[-0.26, 0, 0.23], [0, -1.51, 0], [0.38, 0, -0.77]]}, {"site": "Se3", "mean": -0.88, "tensor": [[-1.01, 0, -0.14], [0, -1.22, 0], [-0.39, 0, -0.39]]}], "infrared_active_frequencies_cm-1": [53, 60, 80, 102, 165, 171, 189, 221, 233, 233, 251, 253], "permittivity_that_each_adds": [0.04, 0.1, 0.1, 0.16, 0.01, 0.02, 0.01, 0.62, 0.0, 0.06, 0.15, 0.16], "other_optical_frequencies_cm-1": [29, 36, 36, 45, 48, 81, 93, 166, 186, 209, 210, 224, 231, 242, 264], "highest_polar_longitudinal_frequency_cm-1": 261}, "structure": {"cell": {"a": 15.346, "b": 3.754, "c": 9.606, "beta": 107.01}, "sites": [["Pd", "4i", 0.1212, 0, 0.4732], ["Sn", "4i", 0.4132, 0, 0.1876], ["Se", "4i", 0.1328, 0, 0.9952], ["Se", "4i", 0.3135, 0, 0.3605], ["Se", "4i", 0.4131, 0, 0.701]], "relaxed_in": "r²SCAN+rVV10", "starting_structure": "a calculated one from the Alexandria database"}, "ground_state": {"method": "r²SCAN+rVV10", "program": "dft", "energy_above_hull_meV_per_atom": 46, "magnetic_order": "none"}, "notes_on_the_results": {"notes": ["The least direct gap is only 1.12 eV in r²SCAN+rVV10, whose gaps are usually too narrow, so the electronic permittivity and the figures that grow with it may be too large. In our tests r²SCAN's ε∞ was 7% above measurement in GaAs, but 29% in Cu₂O, whose band edge has d states.", "Of the 1.43 that the ions add to the mean permittivity, 0.62 comes from the vibration at 221 cm⁻¹ (kinetic energy 59% Se and 35% Sn), 0.16 from that at 102 cm⁻¹ (57% Pd, 27% Sn and 15% Se) and 0.16 from that at 253 cm⁻¹ (56% Se and 43% Sn). The lowest vibration that adds 0.1 or more is at 60 cm⁻¹ (89% Se), and adds 0.10. The polar vibrations' mean frequency, weighted by what each adds and taken over inverse squares, is 132 cm⁻¹. That leaves out those under 60 cm⁻¹, which together add only 0.04.", "The lowest optical vibration's kinetic energy is 56% Se and 43% Sn, and the highest one's 53% Se and 47% Sn.", "The structure's symmetry forbids piezoelectricity.", "The remaining notes are on the crystal's structure and ground state.", "At its size, the gap in r²SCAN+rVV10 is typically 20 to 40% too narrow, by our tests, and can be under half the real one."]}, "run_times": {"this_property": ["r²SCAN+rVV10 finite-difference Γ-point phonons with their ground state (10 atoms, 96 k-points): 1.9 min on 16 vCPUs (AMD EPYC).", "r²SCAN DFPT permittivity and Born charges with their ground state (10 atoms, 96 k-points, further k-points of its own for the field's response): 87 s on 16 vCPUs (AMD EPYC).", "Together these used 54 vCPU-minutes."]}}